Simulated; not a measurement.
{"material": "amorphous SiO₂/largely crystalline HfO₂ with an oxide layer of 75% Sn and 25% Sc", "family": "dipole layers between amorphous silica and largely crystalline hafnia", "design": {"dopant": "Sc", "codopant": "Sn", "share": 75}, "added_cations_1e14_per_cm2": {"Sc": 1.81, "Sn": 5.44}, "method": "Learned potentials made this structure. NEP89 quenched the two films, and PET-MAD relaxed them, and then, with every mass set to 25 u, melted the middle of the stack at 5000 K, held it at 3200 K for 4.5 ps, cooled it to 1400 K in 9 ps and then to 100 K, and relaxed it. r²SCAN at 500 eV (PAW, Γ point, dipole correction) then relaxed it for up to 12 steps, towards 0.12 eV/Å. Atoms tagged 0 stayed where the potentials put them, and those tagged 2 moved as one body. The undoped stacks' and crystalline oxides' values were calculated beforehand in the DFT code, with the same PAW files. A threshold shift is the vacuum step of a blank, which is the same stack with a layer of HfO₂, less this stack's.", "check_against_measurements": "This method missed its check: for six elements, differences between mean shifts were 0.32 V off, where 0.25 was allowed and predicting no change gives 0.44. That supports a large change's direction, and not its size. The other quantities are unchecked. Measured with Sc alone, in other stacks: −0.05 V for a whole film of its oxide, with fixed charge taken out (Adachi et al., ECS Transactions 11(4), 157, 2007). No measured shift was compared for Sn.", "limits": "There is no silicon channel, gate metal or fixed charge, and the layer was put at the interface by hand. The potentials have no explicit long-range electrostatics. PET-MAD's energies favour large dipoles more than r²SCAN's do, so it probably exaggerates differences between layers. The slab's free faces can set its gap. The melt's height is fixed by an assumed volume for each oxide, which the added thickness mostly repeats.", "note": "This is one small glass. Its step scatters from glass to glass by 0.6 to 1.2 V, depending on the layer, so only the mean of many is a prediction. A state's shares are as the DFT code divides it among the atoms, and another division would give other shares.", "zero_of_the_shifts": "The blank only adds HfO₂ to HfO₂, which should shift nothing, yet its vacuum step lies 0.26 ± 0.05 V from that of the stack with no layer, for an unknown cause. So the zero of these shifts is unsure by about that much, and those from the blank were mostly more negative than the measured ones. This layer's mean shift is negative from the blank and positive from the stack with no layer, so the calculation doesn't show which way it moves a threshold.", "threshold_shift_of_all_cells_V": {"mean": -0.063, "standard_error": 0.071, "cells": 120, "mean_from_the_stack_with_no_layer": 0.221}, "r2SCAN": {"vacuum_step_hafnia_less_silica_eV": -1.074, "slab_gap_eV": 3.166, "highest_filled_state_shares": {"Si": 0.0, "O": 0.95, "Hf": 0.05, "Sn": 0.0, "Sc": 0.0}, "lowest_empty_state_shares": {"Si": 0.05, "O": 0.58, "Hf": 0.04, "Sn": 0.31, "Sc": 0.02}, "threshold_shift_V": -0.552, "largest_force_left_eV_per_angstrom": 0.089, "dopants": {"Sc": {"effective_coordination_number": 4.05, "oxygen_bond_angstrom": 2.043, "share_of_its_oxygens_on_Si": 0.4, "share_of_its_oxygens_on_Hf": 0.4}, "Sn": {"effective_coordination_number": 5.11, "oxygen_bond_angstrom": 2.029, "share_of_its_oxygens_on_Si": 0.62, "share_of_its_oxygens_on_Hf": 0.25}}, "Si_O_Si_bridges": 38, "oxygens_on_one_Si": 20, "O_O_bonds": 0}, "structure_from_the_learned_potentials": {"cell_angstrom": [10.5, 10.5, 29.0], "elements": "Si Si O O Si O O Si O Si Si Si O O O O Si Si O O O O Si O O O O O Si O Si O O O O O Si O Si O Si O O O O O O O O O Si O Si Si Si Si O Si O O O O O Si Si O O O O O O Si O O O O O O Hf O O O O O Hf O O Hf O Hf O O Hf O O O Hf Hf O Hf Hf O O Hf O O O O Hf Hf O Hf Hf Hf O O O O Hf O O O O O O O Hf O Hf Hf O O Hf O O O O Hf Hf Hf O Hf O O O O O O O Sn O O Sn Sc O Sn O O O Sn O Sn Sc O O O Sn", "tags": "10011110111001011101001010100101101010011100011111101000111000010011101011221221211222222111112112122221121222212121111222111111212221212121112211111111111111111111111", "positions_angstrom": [[7.844, 3.274, 11.958], [10.06, 7.42, 6.242], [2.42, 7.739, 7.38], [6.351, 8.23, 15.914], [9.798, 0.74, 15.365], [0.836, 3.302, 9.604], [7.378, 6.274, 9.981], [6.4, 3.985, 6.788], [5.985, 0.725, 10.784], [1.545, 0.692, 12.165], [7.396, 7.335, 14.964], [7.18, 6.887, 5.936], [9.618, 8.591, 7.294], [4.446, 1.317, 12.818], [2.889, 2.609, 8.304], [0.245, 9.656, 9.683], [10.326, 4.029, 10.643], [7.779, 4.783, 9.495], [6.654, 5.325, 5.846], [0.371, 5.1, 11.741], [2.307, 5.9, 5.585], [6.117, 7.909, 5.205], [4.162, 5.195, 11.281], [0.992, 3.598, 6.779], [4.191, 4.339, 9.926], [8.722, 7.001, 5.376], [7.427, 5.738, 15.485], [6.251, 1.048, 8.352], [8.091, 9.01, 7.659], [4.71, 4.241, 12.5], [3.432, 8.661, 8.231], [2.172, 0.551, 10.642], [2.146, 10.22, 13.387], [0.709, 1.144, 8.226], [7.144, 3.673, 10.526], [4.889, 4.062, 7.358], [1.525, 5.644, 12.735], [2.571, 5.163, 8.059], [4.986, 8.916, 5.83], [3.612, 8.145, 9.755], [1.513, 0.091, 9.202], [10.482, 0.305, 12.007], [0.806, 8.001, 5.338], [0.138, 6.085, 7.003], [6.625, 2.439, 6.207], [6.983, 7.206, 13.378], [8.541, 0.727, 10.295], [8.965, 8.746, 11.467], [9.412, 3.066, 11.594], [9.38, 4.81, 9.604], [4.531, 8.061, 11.097], [2.778, 10.134, 8.223], [9.632, 10.083, 10.827], [1.266, 2.675, 8.113], [3.678, 4.028, 8.425], [6.469, 0.862, 6.728], [5.09, 6.499, 11.263], [6.006, 0.899, 12.388], [7.131, 2.013, 12.682], [7.447, 4.266, 7.988], [7.717, 10.283, 6.671], [4.834, 8.659, 7.436], [3.55, 8.438, 5.144], [7.059, 0.388, 9.635], [1.484, 5.181, 6.833], [7.299, 7.582, 7.421], [1.785, 2.22, 12.676], [7.57, 9.41, 9.109], [4.658, 6.037, 14.844], [5.354, 0.035, 5.803], [5.966, 8.734, 10.869], [2.321, 7.546, 5.766], [0.356, 4.561, 16.272], [10.113, 7.858, 19.897], [3.665, 4.383, 23.805], [6.11, 7.877, 23.853], [7.821, 0.889, 20.153], [6.43, 6.125, 22.041], [7.547, 0.877, 22.321], [3.188, 8.625, 15.256], [3.709, 6.122, 21.845], [1.323, 2.732, 18.764], [2.453, 7.653, 20.199], [8.964, 9.625, 21.844], [7.548, 4.376, 22.327], [8.918, 7.878, 23.802], [3.664, 0.878, 23.796], [2.299, 7.874, 22.323], [6.105, 0.873, 23.846], [3.918, 6.224, 19.653], [2.456, 0.816, 20.209], [2.728, 2.285, 15.253], [8.9, 9.622, 19.733], [2.503, 9.449, 18.26], [8.912, 0.879, 23.797], [4.989, 7.996, 19.979], [1.446, 0.811, 18.168], [10.212, 6.125, 23.43], [0.066, 10.018, 18.77], [2.299, 4.376, 22.327], [4.964, 9.623, 23.424], [6.429, 2.627, 22.039], [1.184, 9.626, 22.043], [8.94, 6.088, 19.755], [5.075, 1.198, 19.999], [6.109, 4.372, 23.856], [0.056, 5.78, 18.537], [8.958, 2.63, 21.845], [4.961, 6.124, 23.432], [2.295, 0.877, 22.325], [3.708, 2.633, 21.846], [1.19, 7.953, 18.637], [7.55, 7.875, 22.326], [3.467, 2.667, 19.662], [1.18, 6.125, 22.036], [8.174, 6.596, 17.936], [0.637, 7.618, 16.567], [7.661, 7.805, 20.19], [6.597, 2.514, 19.556], [8.916, 4.383, 23.802], [3.712, 9.623, 21.84], [1.178, 2.626, 22.035], [3.477, 3.808, 17.535], [7.807, 9.434, 18.075], [0.428, 1.257, 16.489], [5.217, 6.407, 17.98], [1.641, 4.537, 17.96], [3.477, 1.278, 17.992], [10.211, 9.625, 23.432], [4.04, 9.915, 19.624], [0.86, 7.873, 23.852], [0.855, 0.877, 23.854], [4.961, 2.626, 23.432], [5.123, 3.858, 19.687], [0.859, 4.373, 23.853], [7.812, 4.354, 20.085], [3.668, 7.876, 23.795], [6.452, 7.888, 18.511], [10.21, 2.626, 23.43], [9.594, 6.25, 16.525], [2.555, 4.581, 20.046], [6.608, 10.47, 16.685], [6.435, 9.624, 22.033], [8.958, 6.127, 21.844], [8.293, 0.531, 15.898], [10.332, 9.843, 14.771], [3.824, 8.547, 12.431], [1.994, 4.502, 13.823], [2.738, 5.812, 11.677], [3.482, 2.976, 13.511], [1.054, 6.975, 13.526], [9.846, 2.005, 14.363], [1.239, 8.543, 14.703], [0.846, 3.036, 14.919], [8.945, 7.65, 15.244], [6.102, 4.89, 14.168], [7.619, 4.515, 12.982], [5.288, 9.513, 18.017], [4.928, 0.458, 15.573], [4.381, 2.28, 16.494], [6.124, 10.074, 13.307], [4.156, 9.892, 13.901], [4.272, 7.124, 16.303], [2.649, 6.435, 17.962], [5.15, 3.256, 14.866], [6.238, 1.905, 17.568], [7.408, 7.571, 11.437]]}, "structure_after_r2SCAN": {"cell_angstrom": [10.5, 10.5, 29.0], "elements": "Si Si O O Si O O Si O Si Si Si O O O O Si Si O O O O Si O O O O O Si O Si O O O O O Si O Si O Si O O O O O O O O O Si O Si Si Si Si O Si O O O O O Si Si O O O O O O Si O O O O O O Hf O O O O O Hf O O Hf O Hf O O Hf O O O Hf Hf O Hf Hf O O Hf O O O O Hf Hf O Hf Hf Hf O O O O Hf O O O O O O O Hf O Hf Hf O O Hf O O O O Hf Hf Hf O Hf O O O O O O O Sn O O Sn Sc O Sn O O O Sn O Sn Sc O O O Sn", "tags": "10011110111001011101001010100101101010011100011111101000111000010011101011221221211222222111112112122221121222212121111222111111212221212121112211111111111111111111111", "positions_angstrom": [[7.87, 3.234, 11.922], [10.06, 7.42, 6.242], [2.42, 7.739, 7.38], [6.29, 8.226, 15.76], [9.747, 0.758, 15.137], [0.848, 3.314, 9.589], [7.364, 6.273, 9.933], [6.4, 3.985, 6.788], [6.009, 0.726, 10.762], [1.529, 0.71, 12.1], [7.341, 7.342, 14.826], [7.18, 6.887, 5.936], [9.618, 8.591, 7.294], [4.439, 1.309, 12.735], [2.889, 2.609, 8.304], [0.254, 9.631, 9.649], [10.323, 4.026, 10.613], [7.778, 4.778, 9.487], [6.654, 5.325, 5.846], [0.355, 5.083, 11.719], [2.307, 5.9, 5.585], [6.117, 7.909, 5.205], [4.169, 5.208, 11.221], [0.992, 3.598, 6.779], [4.23, 4.323, 9.896], [8.722, 7.001, 5.376], [7.395, 5.745, 15.362], [6.251, 1.048, 8.352], [8.091, 9.01, 7.659], [4.721, 4.238, 12.413], [3.432, 8.661, 8.231], [2.181, 0.551, 10.601], [2.127, 10.241, 13.311], [0.709, 1.144, 8.226], [7.156, 3.654, 10.504], [4.889, 4.062, 7.358], [1.544, 5.658, 12.647], [2.571, 5.163, 8.059], [4.986, 8.916, 5.83], [3.571, 8.128, 9.743], [1.51, 0.081, 9.18], [10.474, 0.323, 11.935], [0.806, 8.001, 5.338], [0.138, 6.085, 7.003], [6.625, 2.439, 6.207], [6.919, 7.162, 13.25], [8.563, 0.738, 10.224], [8.944, 8.764, 11.421], [9.426, 3.026, 11.528], [9.38, 4.817, 9.584], [4.511, 8.054, 11.062], [2.778, 10.134, 8.223], [9.632, 10.083, 10.771], [1.266, 2.675, 8.113], [3.678, 4.028, 8.425], [6.469, 0.862, 6.728], [5.091, 6.506, 11.211], [6.01, 0.889, 12.362], [7.144, 1.989, 12.658], [7.447, 4.266, 7.988], [7.717, 10.283, 6.671], [4.834, 8.659, 7.436], [3.55, 8.438, 5.144], [7.07, 0.388, 9.615], [1.484, 5.181, 6.833], [7.299, 7.582, 7.421], [1.767, 2.245, 12.585], [7.568, 9.398, 9.107], [4.631, 6.012, 14.665], [5.354, 0.035, 5.803], [5.926, 8.752, 10.807], [2.321, 7.546, 5.766], [0.306, 4.571, 16.038], [10.044, 7.884, 19.622], [3.594, 4.404, 23.552], [6.039, 7.899, 23.6], [7.757, 0.904, 19.9], [6.359, 6.147, 21.788], [7.476, 0.899, 22.067], [3.12, 8.612, 15.149], [3.638, 6.144, 21.591], [1.277, 2.751, 18.506], [2.38, 7.661, 19.952], [8.892, 9.646, 21.591], [7.476, 4.398, 22.074], [8.846, 7.899, 23.548], [3.593, 0.9, 23.543], [2.227, 7.896, 22.069], [6.034, 0.894, 23.592], [3.864, 6.236, 19.425], [2.389, 0.839, 19.964], [2.715, 2.297, 15.116], [8.845, 9.648, 19.485], [2.461, 9.481, 18.024], [8.84, 0.901, 23.544], [4.918, 8.005, 19.734], [1.413, 0.833, 17.935], [10.14, 6.146, 23.176], [0.019, 10.077, 18.557], [2.227, 4.398, 22.074], [4.892, 9.645, 23.171], [6.358, 2.649, 21.785], [1.112, 9.647, 21.789], [8.885, 6.111, 19.517], [5.021, 1.236, 19.787], [6.038, 4.394, 23.603], [-0.013, 5.768, 18.304], [8.886, 2.652, 21.591], [4.89, 6.145, 23.179], [2.224, 0.899, 22.072], [3.637, 2.655, 21.593], [1.142, 7.998, 18.407], [7.479, 7.896, 22.073], [3.412, 2.698, 19.442], [1.108, 6.146, 21.782], [8.106, 6.604, 17.716], [0.571, 7.634, 16.366], [7.597, 7.83, 19.944], [6.558, 2.557, 19.36], [8.844, 4.404, 23.549], [3.64, 9.644, 21.587], [1.107, 2.647, 21.782], [3.444, 3.85, 17.336], [7.782, 9.432, 17.817], [0.398, 1.269, 16.233], [5.168, 6.404, 17.765], [1.582, 4.554, 17.738], [3.446, 1.297, 17.796], [10.139, 9.646, 23.178], [3.999, 9.957, 19.398], [0.789, 7.895, 23.599], [0.783, 0.899, 23.601], [4.889, 2.647, 23.178], [5.061, 3.894, 19.468], [0.787, 4.395, 23.599], [7.754, 4.373, 19.838], [3.596, 7.898, 23.542], [6.393, 7.911, 18.27], [10.138, 2.648, 23.176], [9.523, 6.23, 16.32], [2.476, 4.608, 19.806], [6.579, 10.511, 16.489], [6.363, 9.646, 21.78], [8.886, 6.149, 21.591], [8.25, 0.582, 15.685], [10.251, 9.844, 14.555], [3.807, 8.522, 12.4], [2.047, 4.529, 13.723], [2.726, 5.809, 11.553], [3.489, 2.978, 13.404], [1.061, 6.999, 13.4], [9.794, 2.03, 14.145], [1.182, 8.572, 14.571], [0.81, 3.029, 14.718], [8.894, 7.655, 15.054], [6.101, 4.883, 14.046], [7.662, 4.484, 12.933], [5.278, 9.578, 17.838], [4.854, 0.464, 15.441], [4.362, 2.314, 16.344], [6.111, 10.056, 13.269], [4.125, 9.884, 13.83], [4.143, 7.05, 16.138], [2.595, 6.458, 17.714], [5.176, 3.24, 14.737], [6.219, 1.932, 17.368], [7.383, 7.601, 11.352]]}, "run_times": ["melt and quench of 2 cells with the learned potential PET-MAD, 64 runs (167 atoms): 2,119 to 5,516 s each on 4 vCPUs (AMD EPYC, Intel Xeon).", "r²SCAN relaxation, 127 runs (167 atoms): 116 to 1,240 s each on 16 vCPUs (AMD EPYC, Intel Xeon).", "HSE06 single point, 4 runs (167 atoms): 439 to 842 s each on 16 vCPUs (AMD EPYC, Intel Xeon)."]}